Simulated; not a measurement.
{"formula": "CaZr4(PO4)6", "space_group": "R-3", "property": "infrared spectrum", "method": {"name": "r²SCAN, from the harmonic vibrations at Γ and the Born charges", "program": "dft", "known_error": "In our tests of r²SCAN on 200 measured infrared and Raman lines of 41 crystals, half of the frequencies were within 1.6% and nine in ten within 7%, soft ones worst, but no intensity was compared with a measurement."}, "notes": ["By symmetry, the optical modes are 17Ag + 17Eg, seen in Raman spectra alone; and 17Au + 17Eu, seen in infrared spectra alone.", "Only a few kinds of bond are examined in naming a mode's motion, so it may also stretch others.", "The lines are at their harmonic, transverse frequencies. Stability away from Γ wasn't calculated. Intensities are areas, averaged over directions and for a mole of the formula as it's written. A relative one has the largest as 100, and is null where symmetry forbids the line. Brackets give the direction of the field that is absorbed. Only the main shares of the kinetic energy are given.", "The remaining notes are on the crystal's structure and ground state.", "The gap in r²SCAN is typically 20 to 30% too narrow, by our tests."], "values": {"infrared_active_lines": 34, "strongest_line_cm-1": 967, "its_intensity_km_per_mol": 9654, "total_intensity_km_per_mol": 41618, "highest_polar_longitudinal_frequency_cm-1": 1252, "lines": [{"frequency_cm-1": 61, "symmetry": "Eg", "relative_intensity": null, "raman_active": true, "kinetic_energy": "O 87%", "motion": "turns PO₄ groups"}, {"frequency_cm-1": 78, "symmetry": "Ag", "relative_intensity": null, "raman_active": true, "kinetic_energy": "O 95%", "motion": "turns PO₄ groups"}, {"frequency_cm-1": 81, "symmetry": "Eu (⊥ c)", "relative_intensity": 0, "raman_active": false, "kinetic_energy": "O 73%, Ca 17%", "motion": "turns PO₄ groups"}, {"frequency_cm-1": 116, "symmetry": "Eu (⊥ c)", "relative_intensity": 1, "raman_active": false, "kinetic_energy": "Ca 58%, O 24%"}, {"frequency_cm-1": 118, "symmetry": "Ag", "relative_intensity": null, "raman_active": true, "kinetic_energy": "Zr 44%, O 40%, P 16%"}, {"frequency_cm-1": 119, "symmetry": "Eg", "relative_intensity": null, "raman_active": true, "kinetic_energy": "O 43%, Zr 40%, P 18%"}, {"frequency_cm-1": 126, "symmetry": "Au (∥ c)", "relative_intensity": 0, "raman_active": false, "kinetic_energy": "O 80%", "motion": "turns PO₄ groups"}, {"frequency_cm-1": 130, "symmetry": "Eg", "relative_intensity": null, "raman_active": true, "kinetic_energy": "O 70%, Zr 17%"}, {"frequency_cm-1": 145, "symmetry": "Au (∥ c)", "relative_intensity": 0, "raman_active": false, "kinetic_energy": "O 88%", "motion": "turns PO₄ groups"}, {"frequency_cm-1": 156, "symmetry": "Eu (⊥ c)", "relative_intensity": 2, "raman_active": false, "kinetic_energy": "Zr 43%, O 37%"}, {"frequency_cm-1": 158, "symmetry": "Ag", "relative_intensity": null, "raman_active": true, "kinetic_energy": "O 88%", "motion": "turns PO₄ groups"}, {"frequency_cm-1": 160, "symmetry": "Ag", "relative_intensity": null, "raman_active": true, "kinetic_energy": "Zr 42%, O 38%, P 19%"}, {"frequency_cm-1": 162, "symmetry": "Au (∥ c)", "relative_intensity": 0, "raman_active": false, "kinetic_energy": "O 63%, P 22%", "motion": "shifts PO₄ groups"}, {"frequency_cm-1": 170, "symmetry": "Eg", "relative_intensity": null, "raman_active": true, "kinetic_energy": "O 56%, Zr 29%, P 15%"}, {"frequency_cm-1": 198, "symmetry": "Eu (⊥ c)", "relative_intensity": 4, "raman_active": false, "kinetic_energy": "O 82%", "motion": "turns PO₄ groups"}, {"frequency_cm-1": 207, "symmetry": "Eg", "relative_intensity": null, "raman_active": true, "kinetic_energy": "O 82%", "motion": "turns PO₄ groups"}, {"frequency_cm-1": 207, "symmetry": "Au (∥ c)", "relative_intensity": 5, "raman_active": false, "kinetic_energy": "O 60%, Ca 25%"}, {"frequency_cm-1": 227, "symmetry": "Ag", "relative_intensity": null, "raman_active": true, "kinetic_energy": "O 59%, Zr 34%"}, {"frequency_cm-1": 227, "symmetry": "Eu (⊥ c)", "relative_intensity": 0, "raman_active": false, "kinetic_energy": "O 78%", "motion": "turns PO₄ groups"}, {"frequency_cm-1": 234, "symmetry": "Ag", "relative_intensity": null, "raman_active": true, "kinetic_energy": "O 66%, Zr 26%"}, {"frequency_cm-1": 240, "symmetry": "Au (∥ c)", "relative_intensity": 0, "raman_active": false, "kinetic_energy": "O 59%, Ca 20%, Zr 19%"}, {"frequency_cm-1": 253, "symmetry": "Eu (⊥ c)", "relative_intensity": 4, "raman_active": false, "kinetic_energy": "O 76%, Zr 16%"}, {"frequency_cm-1": 260, "symmetry": "Eg", "relative_intensity": null, "raman_active": true, "kinetic_energy": "O 81%"}, {"frequency_cm-1": 274, "symmetry": "Eu (⊥ c)", "relative_intensity": 25, "raman_active": false, "kinetic_energy": "O 59%, Zr 33%"}, {"frequency_cm-1": 275, "symmetry": "Au (∥ c)", "relative_intensity": 0, "raman_active": false, "kinetic_energy": "O 64%, Ca 17%"}, {"frequency_cm-1": 285, "symmetry": "Ag", "relative_intensity": null, "raman_active": true, "kinetic_energy": "O 62%, Zr 32%"}, {"frequency_cm-1": 292, "symmetry": "Eg", "relative_intensity": null, "raman_active": true, "kinetic_energy": "Zr 48%, O 46%"}, {"frequency_cm-1": 303, "symmetry": "Au (∥ c)", "relative_intensity": 19, "raman_active": false, "kinetic_energy": "O 42%, Zr 38%, Ca 16%"}, {"frequency_cm-1": 316, "symmetry": "Eu (⊥ c)", "relative_intensity": 38, "raman_active": false, "kinetic_energy": "O 70%, Zr 23%"}, {"frequency_cm-1": 323, "symmetry": "Au (∥ c)", "relative_intensity": 13, "raman_active": false, "kinetic_energy": "O 51%, Zr 38%"}, {"frequency_cm-1": 326, "symmetry": "Eg", "relative_intensity": null, "raman_active": true, "kinetic_energy": "O 72%, Zr 21%"}, {"frequency_cm-1": 364, "symmetry": "Ag", "relative_intensity": null, "raman_active": true, "kinetic_energy": "O 82%, P 18%", "motion": "shifts PO₄ groups"}, {"frequency_cm-1": 372, "symmetry": "Eu (⊥ c)", "relative_intensity": 3, "raman_active": false, "kinetic_energy": "O 98%", "motion": "bends PO₄ groups"}, {"frequency_cm-1": 408, "symmetry": "Eg", "relative_intensity": null, "raman_active": true, "kinetic_energy": "O 94%", "motion": "bends PO₄ groups"}, {"frequency_cm-1": 417, "symmetry": "Eu (⊥ c)", "relative_intensity": 0, "raman_active": false, "kinetic_energy": "O 98%", "motion": "bends PO₄ groups"}, {"frequency_cm-1": 417, "symmetry": "Ag", "relative_intensity": null, "raman_active": true, "kinetic_energy": "O 97%", "motion": "bends PO₄ groups"}, {"frequency_cm-1": 420, "symmetry": "Au (∥ c)", "relative_intensity": 0, "raman_active": false, "kinetic_energy": "O 95%", "motion": "bends PO₄ groups"}, {"frequency_cm-1": 431, "symmetry": "Ag", "relative_intensity": null, "raman_active": true, "kinetic_energy": "O 96%", "motion": "bends PO₄ groups"}, {"frequency_cm-1": 435, "symmetry": "Eg", "relative_intensity": null, "raman_active": true, "kinetic_energy": "O 98%", "motion": "bends PO₄ groups"}, {"frequency_cm-1": 437, "symmetry": "Au (∥ c)", "relative_intensity": 0, "raman_active": false, "kinetic_energy": "O 88%", "motion": "bends PO₄ groups"}, {"frequency_cm-1": 544, "symmetry": "Eu (⊥ c)", "relative_intensity": 2, "raman_active": false, "kinetic_energy": "O 60%, P 38%", "motion": "bends PO₄ groups"}, {"frequency_cm-1": 545, "symmetry": "Eg", "relative_intensity": null, "raman_active": true, "kinetic_energy": "O 61%, P 39%", "motion": "bends PO₄ groups"}, {"frequency_cm-1": 561, "symmetry": "Au (∥ c)", "relative_intensity": 0, "raman_active": false, "kinetic_energy": "O 62%, P 34%", "motion": "bends PO₄ groups"}, {"frequency_cm-1": 564, "symmetry": "Ag", "relative_intensity": null, "raman_active": true, "kinetic_energy": "O 62%, P 37%", "motion": "bends PO₄ groups"}, {"frequency_cm-1": 575, "symmetry": "Au (∥ c)", "relative_intensity": 0, "raman_active": false, "kinetic_energy": "O 56%, P 42%", "motion": "bends PO₄ groups"}, {"frequency_cm-1": 576, "symmetry": "Eu (⊥ c)", "relative_intensity": 0, "raman_active": false, "kinetic_energy": "O 56%, P 39%", "motion": "bends PO₄ groups"}, {"frequency_cm-1": 584, "symmetry": "Ag", "relative_intensity": null, "raman_active": true, "kinetic_energy": "O 60%, P 32%", "motion": "bends PO₄ groups"}, {"frequency_cm-1": 593, "symmetry": "Eg", "relative_intensity": null, "raman_active": true, "kinetic_energy": "O 63%, P 30%", "motion": "bends PO₄ groups"}, {"frequency_cm-1": 629, "symmetry": "Au (∥ c)", "relative_intensity": 8, "raman_active": false, "kinetic_energy": "O 60%, P 40%", "motion": "bends PO₄ groups"}, {"frequency_cm-1": 634, "symmetry": "Eg", "relative_intensity": null, "raman_active": true, "kinetic_energy": "O 65%, P 32%", "motion": "bends PO₄ groups"}, {"frequency_cm-1": 649, "symmetry": "Eu (⊥ c)", "relative_intensity": 0, "raman_active": false, "kinetic_energy": "O 67%, P 28%", "motion": "bends PO₄ groups"}, {"frequency_cm-1": 664, "symmetry": "Ag", "relative_intensity": null, "raman_active": true, "kinetic_energy": "O 70%, P 24%", "motion": "bends PO₄ groups"}, {"frequency_cm-1": 967, "symmetry": "Eu (⊥ c)", "relative_intensity": 100, "raman_active": false, "kinetic_energy": "O 63%, P 37%", "motion": "stretches P–O antisymmetrically"}, {"frequency_cm-1": 975, "symmetry": "Eg", "relative_intensity": null, "raman_active": true, "kinetic_energy": "O 64%, P 35%", "motion": "stretches P–O antisymmetrically"}, {"frequency_cm-1": 1009, "symmetry": "Eu (⊥ c)", "relative_intensity": 28, "raman_active": false, "kinetic_energy": "O 66%, P 34%", "motion": "stretches P–O antisymmetrically"}, {"frequency_cm-1": 1010, "symmetry": "Au (∥ c)", "relative_intensity": 52, "raman_active": false, "kinetic_energy": "O 68%, P 32%", "motion": "stretches P–O antisymmetrically"}, {"frequency_cm-1": 1012, "symmetry": "Eg", "relative_intensity": null, "raman_active": true, "kinetic_energy": "O 65%, P 35%", "motion": "stretches P–O antisymmetrically"}, {"frequency_cm-1": 1017, "symmetry": "Ag", "relative_intensity": null, "raman_active": true, "kinetic_energy": "O 63%, P 37%", "motion": "stretches P–O antisymmetrically"}, {"frequency_cm-1": 1054, "symmetry": "Eg", "relative_intensity": null, "raman_active": true, "kinetic_energy": "O 71%, P 29%", "motion": "stretches P–O antisymmetrically"}, {"frequency_cm-1": 1056, "symmetry": "Eu (⊥ c)", "relative_intensity": 76, "raman_active": false, "kinetic_energy": "O 79%, P 21%", "motion": "stretches P–O"}, {"frequency_cm-1": 1058, "symmetry": "Au (∥ c)", "relative_intensity": 18, "raman_active": false, "kinetic_energy": "O 91%", "motion": "stretches P–O"}, {"frequency_cm-1": 1061, "symmetry": "Ag", "relative_intensity": null, "raman_active": true, "kinetic_energy": "O 63%, P 36%", "motion": "stretches P–O antisymmetrically"}, {"frequency_cm-1": 1070, "symmetry": "Eg", "relative_intensity": null, "raman_active": true, "kinetic_energy": "O 82%, P 17%", "motion": "stretches P–O"}, {"frequency_cm-1": 1071, "symmetry": "Eu (⊥ c)", "relative_intensity": 12, "raman_active": false, "kinetic_energy": "O 75%, P 25%", "motion": "stretches P–O"}, {"frequency_cm-1": 1079, "symmetry": "Ag", "relative_intensity": null, "raman_active": true, "kinetic_energy": "O 93%", "motion": "stretches P–O"}, {"frequency_cm-1": 1168, "symmetry": "Au (∥ c)", "relative_intensity": 14, "raman_active": false, "kinetic_energy": "O 69%, P 30%", "motion": "stretches P–O antisymmetrically"}, {"frequency_cm-1": 1212, "symmetry": "Ag", "relative_intensity": null, "raman_active": true, "kinetic_energy": "O 67%, P 33%", "motion": "stretches P–O antisymmetrically"}, {"frequency_cm-1": 1236, "symmetry": "Au (∥ c)", "relative_intensity": 2, "raman_active": false, "kinetic_energy": "O 66%, P 34%", "motion": "stretches P–O antisymmetrically"}]}, "structure": {"cell": {"a": 8.857, "c": 22.641}, "sites": [["Ca", "3a", 0, 0, 0], ["Zr", "6c", 0, 0, 0.1485], ["Zr", "6c", 0, 0, 0.3613], ["P", "18f", 0.0109, 0.293, 0.7469], ["O", "18f", 0.0086, 0.1964, 0.8036], ["O", "18f", 0.0131, 0.8302, 0.917], ["O", "18f", 0.0406, 0.2132, 0.4096], ["O", "18f", 0.042, 0.2088, 0.6932]], "relaxed_in": "r²SCAN", "starting_structure": "a calculated one from the Materials Project"}, "ground_state": {"method": "r²SCAN", "program": "dft", "energy_above_hull_meV_per_atom": 0, "magnetic_order": "none"}, "notes_on_the_results": {"notes": ["The Born charges, as means over directions and each element's atoms, are 2.55 for Ca, 5.49 for Zr, 4.27 for P and −2.09 for O. A line's dipole needn't follow from the mean Born charges, since their principal values run from −4.24 to −0.99 for O."]}, "run_times": {"this_property": ["r²SCAN DFPT Γ-point phonons, permittivity and Born charges with their ground state (35 atoms, 25 k-points, further k-points of its own for the field's response): 88 s on 16 vCPUs (AMD EPYC)."]}}